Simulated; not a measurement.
{"formula": "Ba4Ti3O10", "space_group": "Fmm2", "property": "band gap under pressure", "method": {"name": "r²SCAN, from cells of slightly less and more volume with the shape and atoms relaxed, at 0 K", "program": "dft", "known_error": "In our tests of r²SCAN on nine mostly stiff crystals without moments, the gap's dE/d ln V was on average 1.0 eV from the measured one and its dE/dP 7 meV per GPa, though a soft crystal's error per GPa can be many times that."}, "notes": ["The remaining notes are on the crystal's structure and ground state.", "The gap in r²SCAN is typically 20 to 30% too narrow, by our tests."], "values": {"gap_slope_with_pressure_meV_per_GPa": -57.1, "gap_slope_with_log_volume_eV": 5.85, "least_direct_gap_slope_with_log_volume_eV": 8.16, "hydrostatic_bulk_modulus_GPa": 103}, "structure": {"cell": {"a": 5.702, "b": 29.161, "c": 5.723}, "sites": [["Ba", "8c", 0, 0.0677, 0], ["Ba", "8c", 0, 0.2015, 0.0015], ["Ti", "4a", 0, 0, 0.4856], ["Ti", "8c", 0, 0.1374, 0.4878], ["O", "8c", 0, 0.068, 0.5159], ["O", "8c", 0, 0.2036, 0.5151], ["O", "8d", 0.244, 0, 0.2691], ["O", "16e", 0.2446, 0.1369, 0.2669]], "relaxed_in": "r²SCAN", "starting_structure": "a calculated one from the Materials Project"}, "ground_state": {"method": "r²SCAN", "program": "dft", "energy_above_hull_meV_per_atom": 3, "band_gap_eV": 2.73, "magnetic_order": "none"}, "notes_on_the_results": {"notes": ["With 2% less and more volume (steps of 0.02 in ln V), and the shape and atoms relaxed, the pressure changes by +2.22 and −1.89 GPa, which is a bulk modulus of 103 GPa. Each 1% of volume changes a by 0.38%, b by 0.16% and c by 0.46%.", "The r²SCAN gap changes by −122 meV when squeezed and by +112 meV when stretched, so dE/d ln V is 5.85 eV and dE/dP is −57.1 meV per GPa.", "The least direct gap changes by −173 meV when squeezed and by +153 meV when stretched, so its dE/d ln V is 8.16 eV and its dE/dP is −79.6 meV per GPa."]}, "run_times": {"this_property": ["r²SCAN relaxation in a fixed cell, 8 runs (17 atoms, 160 k-points): from 41 s (8 steps) to 2.1 min (7 steps) on 16 vCPUs (AMD EPYC), summing to 10 min.", "r²SCAN single point with band energies, 3 runs (17 atoms, 40 k-points, bands at 48 k-points): 30 to 32 s each on 4 vCPUs (AMD EPYC), summing to 93 s.", "Together these used 2.8 vCPU-hours."]}}